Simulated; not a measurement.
{"formula": "AgCuGa2Se4", "space_group": "I-4", "property": "point defect", "of": {"defect": "F on Se's site"}, "method": {"name": "r²SCAN supercell at one k-point, searched from several starting structures in PBEsol, corrected for its size, and set against HSE06's band edges", "program": "VASP 6.6.1, with our DFT code for the band edges and the permittivity, and pydefect 0.10.1 for the correction"}, "notes": ["Charges from +1 to −1 were calculated, in a supercell of 48 atoms whose images lie 10.7 Å apart. There, at one mean-value k-point, away from Γ, VASP relaxed eleven defect structures with PBEsol, and then, with r²SCAN, the best at each charge that the defect held. A relaxation stops, often at its first step in the second functional, once it is predicted to gain under 4 meV more in the first or 8 meV in the second, and that gain is counted. One that runs out of steps may have up to 50 meV left. The size correction (after Kumagai and Oba) uses a static permittivity of 11.4 to 11.9 by axis.", "F₂ is taken as no richer than at 1000 K and 1 bar, and all else is at 0 K.", "Only the nearest neighbours are listed, so longer bonds may be left out.", "The remaining notes are on the crystal's structure and ground state.", "r²SCAN puts Cu's and Ag's filled d levels too high, so such a compound's gap is typically 0.6 to 1.1 eV too narrow, and can close."], "values": {"host_band_gap_eV": 1.31, "stable_charges": [1, -1], "transition_levels": [{"charges": "+1/-1", "above_valence_band_eV": 1.06, "below_conduction_band_eV": 0.25}], "formation_energy_with_fermi_level_at_valence_band_top_eV": {"+1": 0.71, "-1": 2.83}, "formation_energy_with_fermi_level_in_mid_gap_eV": 1.37, "growth_for_these_energies": {"favours_the_defect": "most", "chemical_potentials_from_elements_at_0_K_eV": {"F": -3.67, "Se": -0.78}, "in_equilibrium_with": ["the phases into which the crystal would decompose, in its place", "elemental Ag", "solid AgGaSe₂ from the Materials Project", "solid GaF₃ from the Materials Project", "solid GaSe from the Materials Project"]}}, "structure": {"cell": {"a": 5.785, "c": 11.144}, "sites": [["Ag", "2a", 0, 0, 0], ["Cu", "2c", 0, 0.5, 0.25], ["Ga", "2b", 0, 0, 0.5], ["Ga", "2d", 0, 0.5, 0.75], ["Se", "8g", 0.2352, 0.2361, 0.3682]], "relaxed_in": "r²SCAN", "starting_structure": "a calculated one from the Materials Project"}, "ground_state": {"method": "r²SCAN", "program": "our DFT code", "energy_above_hull_meV_per_atom": 11, "magnetic_order": "none"}, "notes_on_the_results": {"notes": ["Aligned by the mean electrostatic potential, HSE06's valence-band top lies 0.52 eV below r²SCAN's, and its conduction-band bottom 0.22 eV above r²SCAN's, whose gap is 0.57 eV with the supercell's settings. Unless it is said below, a deep level stays put while those edges move, so its depth changes by that edge's shift.", "The level (+1/−1) takes more than one electron at once (negative U), and there the charge 0 lies 0.24 eV higher by a hydrogen-like estimate.", "At a charge of +1, it has 2 Ga at 2.00 Å, where Se had 2 Ga at 2.43 Å, 1 Cu at 2.43 Å and 1 Ag at 2.61 Å (of which 1 Ag is now 3.58 Å away and 1 Cu is now 3.87 Å away), and lies 0.9 Å off the site. At a charge of −1, it has 1 Ga at 1.83 Å and 1 Ag at 2.65 Å, where Se had 2 Ga at 2.43 Å, 1 Cu at 2.43 Å and 1 Ag at 2.61 Å (of which 1 Cu is now 2.91 Å away and 1 Ga is now 2.84 Å away), and lies 1.0 Å off the site, and one Ga atom has moved 0.8 Å towards the defect's site.", "These energies put the crystal 11 meV per atom above its competing phases of other formulas, which is within the functional's error, so it is taken as level with them, which narrows the chemical potentials' range or fixes them."], "on_the_method": {"known_error": "Twenty donors' levels were 0.15 eV from measured ones on average, but the seven deeper than 0.1 eV were 0.4 off and the worst 1.4; formation energies were 0.5 eV off for Schottky and Frenkel pairs, nearly all in halides, and a like calculation of neutral oxygen vacancies was 0.8 eV off."}}, "run_times": {"this_property": ["Our DFT code, r²SCAN single point (8 atoms, 4×4×4 k-mesh): 13 s on 4 vCPUs (Intel Xeon).", "Our DFT code, HSE06 single point with band energies (8 atoms, 75 k-points, bands at 1 k-point): 63 s on 16 vCPUs (Intel Xeon).", "Our DFT code, r²SCAN single point with band energies (8 atoms, 5×5×5 k-mesh, bands at 4 k-points): 13 s on 4 vCPUs (Intel Xeon).", "Our DFT code, r²SCAN DFPT Γ-point phonons, permittivity and Born charges with their ground state (8 atoms, 200 k-points, further k-points of its own for the field's response): 2.5 min on 16 vCPUs (AMD EPYC).", "pydefect, finite-size charge corrections, 12 runs: 1 to 3 s each on 4 vCPUs (AMD EPYC), summing to 25 s.", "Its runs, timed or not, include those on the perfect crystal, and any on an element, but not those behind its hull of competing phases."]}}